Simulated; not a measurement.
{"formula": "Y3GeO5(OH)3", "space_group": "P2_1/m", "property": "spin–orbit splittings at the band edges", "method": {"name": "r²SCAN with spin–orbit coupling", "program": "dft", "known_error": "In our tests on 11 semiconductors with no atom heavier than tellurium, r²SCAN's split-off energies were typically 5% under the measured ones (in Carrier and Wei, arXiv:cond-mat/0403409), while its gaps are usually too narrow, and its spin splittings have had only one test against measurement (Sakano et al., arXiv:1205.3005)."}, "notes": ["The bands, and so the gap, were made self-consistent with spin–orbit coupling, with no atom moved.", "The crystal has an inversion, which with time reversal keeps every level twofold, so no band's spins are split.", "Coordinates of k are in the reciprocal axes of the conventional cell.", "The remaining notes are on the crystal's structure and ground state.", "The gap in r²SCAN is typically 20 to 30% too narrow, by our tests."], "values": {"r²SCAN_gap_without_the_coupling_eV": 5.01, "r²SCAN_gap_with_the_coupling_eV": 5.01, "valence_top_at": "near k = (0.02, 0, 0.37)", "conduction_bottom_at": "Γ", "valence_spin_splitting_meV": 0, "valence_spin_splitting_coefficient_α_eV_Å": 0, "conduction_spin_splitting_meV": 0, "conduction_spin_splitting_coefficient_α_eV_Å": 0}, "structure": {"cell": {"a": 5.499, "b": 10.254, "c": 5.875, "beta": 105.12}, "sites": [["Y", "2e", 0.2213, 0.25, 0.1896], ["Y", "4f", 0.3162, 0.0431, 0.699], ["Ge", "2e", 0.8064, 0.25, 0.5267], ["O", "2e", 0.4445, 0.25, 0.8979], ["O", "2e", 0.9318, 0.25, 0.8363], ["O", "4f", 0.007, 0.627, 0.5938], ["O", "4f", 0.2705, 0.0184, 0.0674], ["O", "4f", 0.4542, 0.6306, 0.539], ["H", "2e", 0.6254, 0.25, 0.9091], ["H", "4f", 0.1596, 0.5507, 0.0903]], "relaxed_in": "r²SCAN", "starting_structure": "a guess, made by putting other elements into another crystal's structure, and relaxing or resizing it with learned potentials"}, "ground_state": {"method": "r²SCAN", "program": "dft", "energy_above_hull_meV_per_atom": 0, "magnetic_order": "none"}, "notes_on_the_results": {"notes": ["Without the coupling, neither edge is a threefold level that lies clear of the other bands, so no split-off energy is given."]}, "run_times": {"this_property": ["r²SCAN+SOC single point with band energies (30 atoms, 32 k-points, with a search for the band edges over many further k-points): 45 s on 16 vCPUs (Intel Xeon)."]}}